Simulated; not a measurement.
{"material": "amorphous Zr₀.₇B₀.₃O₁.₃₅N₀.₃₄ on 4H-SiC", "family": "amorphous insulators on GaN and silicon carbide", "design": {"channel": "4H-SiC", "host": "Zr", "guest": "B", "share": 0.3, "nitrogen": 0.2}, "what": "one periodic stack of amorphous Zr₀.₇B₀.₃O₁.₃₅N₀.₃₄ and 4H-SiC(0001), with two interfaces", "formula": "Zr28B12C120H24N16O62Si120", "method": "Quenched from the melt with the learned potential PET-MAD, and partly relaxed in r²SCAN with the channel's inner planes held. The barriers use this stack's line-up, HSE06 edges for the channel, and dielectric-dependent PBE0 edges for the vibrating glass. The channel is two mirrored halves, whose backs are capped with hydrogen and face each other across a gap.", "check_against_measurements": {"summary": "Barriers for holes were compared with 18 photoemission values from three groups, mostly of simple oxides on GaN. A change of insulator within one group's values was 0.63 eV off, against 1.03 eV for predicting no change, but among the metal oxides alone it was hardly better than predicting no change. Barriers for electrons failed the same check (1.6 eV off, no better than no change), and oxynitrides, the interface's own dipole and the other properties are unchecked.", "properties": {"barrier for holes": {"bar": "missed, with an error in a change of 0.63 eV, where 0.5 was allowed and predicting no change gives 1.03", "least_change_taken_as_resolved": "0.65 eV"}}, "failed": {"barrier for electrons": "an error in a change of 1.63 eV, against a bar of 0.50 and 1.60 for predicting no change"}}, "known_limit": "Against 12 measured cases on GaN and SiC, ten of this method's conduction edges were within about 0.8 eV, as often high as low. MgO's was about 3 eV too low, and that of an oxide of Al and Ti 1.5 eV too high. So a change in the barrier for electrons between insulators was no better than predicting none.", "caveats": ["By our own rule, a cell is partly crystallised if its cations' strongest Bragg peak is over half a perfect crystal's. Glassy ones have 0.15 to 0.4 of it, and some lie between.", "The hybrid's gaps of these glasses can miss those of real films by about 2 eV either way. Silica's is 9.9 eV against a measured 8.9 (Afanas'ev and Stesmans, 2000), and MgO's barriers on GaN are 2.3 eV for holes and 0.1 for electrons, against a measured 1.2 and 2.8 (Supardan and colleagues, 2019)."], "quench_ps": 13.8, "partly_crystallised": false, "strongest_bragg_peak_of_the_cations": 0.313, "barriers_ev": {"electrons": 0.641, "holes": 0.876}, "r2scan_gap_at_one_k_point_ev": 2.601, "largest_force_left_ev_angstrom": 0.163, "structure_from_learned_potential": {"lattice_angstrom": [[9.228, 5.328, 0.0], [-9.228, 5.328, 0.0], [0.0, 0.0, 45.561]], "sites_fractional": [["Si", 0.996, 0.5053, 0.6018], ["Si", 0.1652, 0.8355, 0.6005], ["Si", 0.9979, 0.0006, 0.6015], ["Si", 0.1661, 0.3342, 0.6022], ["Si", 0.3342, 0.6662, 0.6031], ["Si", 0.3316, 0.1695, 0.6008], ["Si", 0.4994, 0.498, 0.603], ["Si", 0.6645, 0.8327, 0.6026], ["Si", 0.4956, 0.9989, 0.6017], ["Si", 0.6649, 0.3321, 0.6008], ["Si", 0.8318, 0.6656, 0.5987], ["Si", 0.8287, 0.1634, 0.6013], ["C", 0.1672, 0.6671, 0.5886], ["C", 0.3323, 0.0019, 0.5872], ["C", 0.1639, 0.1675, 0.5877], ["C", 0.3339, 0.5001, 0.5886], ["C", 0.4987, 0.8332, 0.5886], ["C", 0.4996, 0.3347, 0.5878], ["C", 0.6639, 0.666, 0.5885], ["C", 0.8305, 0.9983, 0.5877], ["C", 0.6635, 0.1646, 0.5876], ["C", 0.8306, 0.4989, 0.5863], ["C", 0.9979, 0.8339, 0.5871], ["C", 0.9976, 0.3353, 0.5897], ["Si", 0.1671, 0.6665, 0.5466], ["Si", 0.3335, 0.0005, 0.5461], ["Si", 0.1661, 0.1669, 0.5463], ["Si", 0.3337, 0.5, 0.5468], ["Si", 0.4998, 0.8333, 0.5467], ["Si", 0.4999, 0.3338, 0.5463], ["Si", 0.6655, 0.6664, 0.5464], ["Si", 0.8325, 0.9994, 0.5463], ["Si", 0.6658, 0.1659, 0.5462], ["Si", 0.8329, 0.4994, 0.5455], ["Si", 0.9998, 0.8338, 0.5459], ["Si", 0.9996, 0.3338, 0.5469], ["C", 0.1667, 0.5, 0.5325], ["C", 0.3333, 0.8333, 0.5325], ["C", 0.1667, 1.0, 0.5325], ["C", 0.3333, 0.3333, 0.5325], ["C", 0.5, 0.6667, 0.5325], ["C", 0.5, 0.1667, 0.5325], ["C", 0.6667, 0.5, 0.5325], ["C", 0.8333, 0.8333, 0.5325], ["C", 0.6667, 1.0, 0.5325], ["C", 0.8333, 0.3333, 0.5325], ["C", 0.0, 0.6667, 0.5325], ["C", 0.0, 0.1667, 0.5325], ["Si", 0.1667, 0.5, 0.491], ["Si", 0.3333, 0.8333, 0.491], ["Si", 0.1667, 1.0, 0.491], ["Si", 0.3333, 0.3333, 0.491], ["Si", 0.5, 0.6667, 0.491], ["Si", 0.5, 0.1667, 0.491], ["Si", 0.6667, 0.5, 0.491], ["Si", 0.8333, 0.8333, 0.491], ["Si", 0.6667, 1.0, 0.491], ["Si", 0.8333, 0.3333, 0.491], ["Si", 0.0, 0.6667, 0.491], ["Si", 0.0, 0.1667, 0.491], ["C", 0.1667, 0.6667, 0.4771], ["C", 0.3333, 0.0, 0.4771], ["C", 0.1667, 0.1667, 0.4771], ["C", 0.3333, 0.5, 0.4771], ["C", 0.5, 0.8333, 0.4771], ["C", 0.5, 0.3333, 0.4771], ["C", 0.6667, 0.6667, 0.4771], ["C", 0.8333, 0.0, 0.4771], ["C", 0.6667, 0.1667, 0.4771], ["C", 0.8333, 0.5, 0.4771], ["C", 0.0, 0.8333, 0.4771], ["C", 0.0, 0.3333, 0.4771], ["Si", 0.1667, 0.6667, 0.4357], ["Si", 0.3333, 0.0, 0.4357], ["Si", 0.1667, 0.1667, 0.4357], ["Si", 0.3333, 0.5, 0.4357], ["Si", 0.5, 0.8333, 0.4357], ["Si", 0.5, 0.3333, 0.4357], ["Si", 0.6667, 0.6667, 0.4357], ["Si", 0.8333, 0.0, 0.4357], ["Si", 0.6667, 0.1667, 0.4357], ["Si", 0.8333, 0.5, 0.4357], ["Si", 0.0, 0.8333, 0.4357], ["Si", 0.0, 0.3333, 0.4357], ["C", 1.0, 0.5, 0.422], ["C", 0.1667, 0.8333, 0.422], ["C", 0.0, 0.0, 0.422], ["C", 0.1667, 0.3333, 0.422], ["C", 0.3333, 0.6667, 0.422], ["C", 0.3333, 0.1667, 0.422], ["C", 0.5, 0.5, 0.422], ["C", 0.6667, 0.8333, 0.422], ["C", 0.5, 1.0, 0.422], ["C", 0.6667, 0.3333, 0.422], ["C", 0.8333, 0.6667, 0.422], ["C", 0.8333, 0.1667, 0.422], ["Si", 1.0, 0.5, 0.3804], ["Si", 0.1667, 0.8333, 0.3804], ["Si", 0.0, 0.0, 0.3804], ["Si", 0.1667, 0.3333, 0.3804], ["Si", 0.3333, 0.6667, 0.3804], ["Si", 0.3333, 0.1667, 0.3804], ["Si", 0.5, 0.5, 0.3804], ["Si", 0.6667, 0.8333, 0.3804], ["Si", 0.5, 1.0, 0.3804], ["Si", 0.6667, 0.3333, 0.3804], ["Si", 0.8333, 0.6667, 0.3804], ["Si", 0.8333, 0.1667, 0.3804], ["C", 0.1667, 0.6667, 0.3666], ["C", 0.3333, 0.0, 0.3666], ["C", 0.1667, 0.1667, 0.3666], ["C", 0.3333, 0.5, 0.3666], ["C", 0.5, 0.8333, 0.3666], ["C", 0.5, 0.3333, 0.3666], ["C", 0.6667, 0.6667, 0.3666], ["C", 0.8333, 0.0, 0.3666], ["C", 0.6667, 0.1667, 0.3666], ["C", 0.8333, 0.5, 0.3666], ["C", 0.0, 0.8333, 0.3666], ["C", 0.0, 0.3333, 0.3666], ["H", 0.1667, 0.6667, 0.3431], ["H", 0.3333, 0.0, 0.3431], ["H", 0.1667, 0.1667, 0.3431], ["H", 0.3333, 0.5, 0.3431], ["H", 0.5, 0.8333, 0.3431], ["H", 0.5, 0.3333, 0.3431], ["H", 0.6667, 0.6667, 0.3431], ["H", 0.8333, 0.0, 0.3431], ["H", 0.6667, 0.1667, 0.3431], ["H", 0.8333, 0.5, 0.3431], ["H", 0.0, 0.8333, 0.3431], ["H", 0.0, 0.3333, 0.3431], ["Si", 0.0077, 0.5059, 0.001], ["Si", 0.1704, 0.8386, 0.0007], ["Si", 0.9949, 0.998, 0.0004], ["Si", 0.1659, 0.3397, 0.9992], ["Si", 0.3403, 0.6716, 0.0005], ["Si", 0.3365, 0.1676, 0.9996], ["Si", 0.5013, 0.5012, 0.0017], ["Si", 0.6701, 0.8378, 0.9998], ["Si", 0.5044, 0.004, 0.9984], ["Si", 0.6692, 0.3378, 0.9993], ["Si", 0.8333, 0.6681, 0.0001], ["Si", 0.8387, 0.1715, 0.9977], ["C", 0.1724, 0.6724, 0.0139], ["C", 0.3382, 0.0036, 0.0137], ["C", 0.1662, 0.1686, 0.0116], ["C", 0.3339, 0.5012, 0.014], ["C", 0.5045, 0.8388, 0.0135], ["C", 0.5018, 0.3342, 0.0142], ["C", 0.6676, 0.6692, 0.014], ["C", 0.8347, 0.0046, 0.0138], ["C", 0.6711, 0.1708, 0.012], ["C", 0.8371, 0.5029, 0.013], ["C", 0.0004, 0.835, 0.0137], ["C", 0.0011, 0.336, 0.0138], ["Si", 0.1678, 0.6678, 0.0554], ["Si", 0.3347, 0.0008, 0.0551], ["Si", 0.1664, 0.1671, 0.0546], ["Si", 0.3331, 0.5, 0.0554], ["Si", 0.5009, 0.8347, 0.0551], ["Si", 0.5003, 0.333, 0.0554], ["Si", 0.6668, 0.6673, 0.0554], ["Si", 0.8335, 0.0012, 0.0552], ["Si", 0.6676, 0.1672, 0.0545], ["Si", 0.8337, 0.5002, 0.055], ["Si", 0.9997, 0.8336, 0.0553], ["Si", 0.9999, 0.3332, 0.0552], ["C", 0.1667, 0.5, 0.069], ["C", 0.3333, 0.8333, 0.069], ["C", 0.1667, 1.0, 0.069], ["C", 0.3333, 0.3333, 0.069], ["C", 0.5, 0.6667, 0.069], ["C", 0.5, 0.1667, 0.069], ["C", 0.6667, 0.5, 0.069], ["C", 0.8333, 0.8333, 0.069], ["C", 0.6667, 1.0, 0.069], ["C", 0.8333, 0.3333, 0.069], ["C", 0.0, 0.6667, 0.069], ["C", 0.0, 0.1667, 0.069], ["Si", 0.1667, 0.5, 0.1105], ["Si", 0.3333, 0.8333, 0.1105], ["Si", 0.1667, 1.0, 0.1105], ["Si", 0.3333, 0.3333, 0.1105], ["Si", 0.5, 0.6667, 0.1105], ["Si", 0.5, 0.1667, 0.1105], ["Si", 0.6667, 0.5, 0.1105], ["Si", 0.8333, 0.8333, 0.1105], ["Si", 0.6667, 1.0, 0.1105], ["Si", 0.8333, 0.3333, 0.1105], ["Si", 0.0, 0.6667, 0.1105], ["Si", 0.0, 0.1667, 0.1105], ["C", 0.1667, 0.6667, 0.1244], ["C", 0.3333, 0.0, 0.1244], ["C", 0.1667, 0.1667, 0.1244], ["C", 0.3333, 0.5, 0.1244], ["C", 0.5, 0.8333, 0.1244], ["C", 0.5, 0.3333, 0.1244], ["C", 0.6667, 0.6667, 0.1244], ["C", 0.8333, 0.0, 0.1244], ["C", 0.6667, 0.1667, 0.1244], ["C", 0.8333, 0.5, 0.1244], ["C", 0.0, 0.8333, 0.1244], ["C", 0.0, 0.3333, 0.1244], ["Si", 0.1667, 0.6667, 0.1658], ["Si", 0.3333, 0.0, 0.1658], ["Si", 0.1667, 0.1667, 0.1658], ["Si", 0.3333, 0.5, 0.1658], ["Si", 0.5, 0.8333, 0.1658], ["Si", 0.5, 0.3333, 0.1658], ["Si", 0.6667, 0.6667, 0.1658], ["Si", 0.8333, 0.0, 0.1658], ["Si", 0.6667, 0.1667, 0.1658], ["Si", 0.8333, 0.5, 0.1658], ["Si", 0.0, 0.8333, 0.1658], ["Si", 0.0, 0.3333, 0.1658], ["C", 1.0, 0.5, 0.1795], ["C", 0.1667, 0.8333, 0.1795], ["C", 0.0, 0.0, 0.1795], ["C", 0.1667, 0.3333, 0.1795], ["C", 0.3333, 0.6667, 0.1795], ["C", 0.3333, 0.1667, 0.1795], ["C", 0.5, 0.5, 0.1795], ["C", 0.6667, 0.8333, 0.1795], ["C", 0.5, 1.0, 0.1795], ["C", 0.6667, 0.3333, 0.1795], ["C", 0.8333, 0.6667, 0.1795], ["C", 0.8333, 0.1667, 0.1795], ["Si", 1.0, 0.5, 0.2211], ["Si", 0.1667, 0.8333, 0.2211], ["Si", 0.0, 0.0, 0.2211], ["Si", 0.1667, 0.3333, 0.2211], ["Si", 0.3333, 0.6667, 0.2211], ["Si", 0.3333, 0.1667, 0.2211], ["Si", 0.5, 0.5, 0.2211], ["Si", 0.6667, 0.8333, 0.2211], ["Si", 0.5, 1.0, 0.2211], ["Si", 0.6667, 0.3333, 0.2211], ["Si", 0.8333, 0.6667, 0.2211], ["Si", 0.8333, 0.1667, 0.2211], ["C", 0.1667, 0.6667, 0.2349], ["C", 0.3333, 0.0, 0.2349], ["C", 0.1667, 0.1667, 0.2349], ["C", 0.3333, 0.5, 0.2349], ["C", 0.5, 0.8333, 0.2349], ["C", 0.5, 0.3333, 0.2349], ["C", 0.6667, 0.6667, 0.2349], ["C", 0.8333, 0.0, 0.2349], ["C", 0.6667, 0.1667, 0.2349], ["C", 0.8333, 0.5, 0.2349], ["C", 0.0, 0.8333, 0.2349], ["C", 0.0, 0.3333, 0.2349], ["H", 0.1667, 0.6667, 0.2584], ["H", 0.3333, 0.0, 0.2584], ["H", 0.1667, 0.1667, 0.2584], ["H", 0.3333, 0.5, 0.2584], ["H", 0.5, 0.8333, 0.2584], ["H", 0.5, 0.3333, 0.2584], ["H", 0.6667, 0.6667, 0.2584], ["H", 0.8333, 0.0, 0.2584], ["H", 0.6667, 0.1667, 0.2584], ["H", 0.8333, 0.5, 0.2584], ["H", 0.0, 0.8333, 0.2584], ["H", 0.0, 0.3333, 0.2584], ["O", 0.6971, 0.2451, 0.9029], ["O", 0.5057, 0.1644, 0.7977], ["O", 0.4523, 0.9301, 0.8386], ["Zr", 0.9265, 0.288, 0.834], ["B", 0.8495, 0.7533, 0.8393], ["Zr", 0.1632, 0.9708, 0.9327], ["O", 0.1984, 0.4985, 0.694], ["N", 0.3088, 0.0947, 0.7449], ["Zr", 0.1383, 0.1058, 0.7261], ["O", 0.9797, 0.5304, 0.6376], ["N", 0.1344, 0.8331, 0.8154], ["O", 0.8234, 0.7522, 0.8096], ["B", 0.1277, 0.1858, 0.7938], ["B", 0.8914, 0.5303, 0.8448], ["N", 0.8769, 0.4196, 0.8658], ["O", 0.36, 0.6748, 0.9651], ["N", 0.842, 0.3086, 0.6912], ["Zr", 0.3702, 0.8817, 0.8786], ["O", 0.3523, 0.0259, 0.9082], ["N", 0.3377, 0.1666, 0.9612], ["O", 0.8437, 0.9706, 0.92], ["O", 0.8156, 0.5029, 0.9091], ["O", 0.4867, 0.154, 0.688], ["N", 0.6862, 0.851, 0.9621], ["Zr", 0.471, 0.8025, 0.6732], ["O", 0.4927, 0.6285, 0.6854], ["O", 0.0642, 0.4301, 0.9196], ["B", 0.0958, 0.4472, 0.9495], ["B", 0.1448, 0.5643, 0.7077], ["B", 0.9187, 0.255, 0.7077], ["O", 0.6725, 0.3288, 0.6365], ["O", 0.9886, 0.0023, 0.6373], ["O", 0.8619, 0.5754, 0.679], ["Zr", 0.4972, 0.7633, 0.9316], ["N", 0.1611, 0.3622, 0.9603], ["O", 0.8581, 0.1781, 0.9615], ["Zr", 0.7694, 0.9749, 0.8753], ["Zr", 0.6857, 0.6307, 0.6744], ["B", 0.8997, 0.5817, 0.6505], ["N", 0.2468, 0.1816, 0.8064], ["O", 0.6603, 0.3439, 0.9629], ["O", 0.9665, 0.9795, 0.9629], ["Zr", 0.4362, 0.7386, 0.7654], ["Zr", 0.4871, 0.2661, 0.725], ["B", 0.0859, 0.7589, 0.8424], ["N", 0.9246, 0.6782, 0.8514], ["O", 0.1272, 0.2269, 0.7643], ["O", 0.9384, 0.183, 0.8809], ["O", 0.819, 0.6597, 0.9643], ["O", 0.2959, 0.7218, 0.9104], ["N", 0.7942, 0.2312, 0.7955], ["O", 0.5035, 0.4943, 0.6399], ["O", 0.93, 0.9768, 0.7491], ["Zr", 0.3211, 0.4314, 0.6697], ["Zr", 0.6687, 0.1825, 0.6654], ["O", 0.9678, 0.1601, 0.6984], ["O", 0.8538, 0.5487, 0.7629], ["Zr", 0.9863, 0.2005, 0.9249], ["O", 0.6651, 0.8281, 0.6393], ["N", 0.518, 0.4123, 0.7621], ["O", 0.505, 0.3474, 0.9164], ["O", 0.9941, 0.1466, 0.8072], ["Zr", 0.5345, 0.1752, 0.9334], ["Zr", 0.0601, 0.6254, 0.8986], ["O", 0.5679, 0.6375, 0.9157], ["Zr", 0.2619, 0.8638, 0.7272], ["Zr", 0.2862, 0.006, 0.663], ["Zr", 0.7785, 0.8118, 0.7717], ["B", 0.5879, 0.5301, 0.7416], ["O", 0.3291, 0.1729, 0.6365], ["O", 0.1363, 0.4291, 0.8219], ["O", 0.3831, 0.5514, 0.8026], ["O", 0.3181, 0.8537, 0.6841], ["O", 0.3476, 0.6662, 0.6391], ["Zr", 0.2807, 0.0139, 0.7903], ["Zr", 0.0567, 0.6643, 0.7842], ["O", 0.5715, 0.9077, 0.8956], ["O", 0.1524, 0.9609, 0.6984], ["O", 0.6719, 0.2873, 0.7422], ["O", 0.5116, 0.0144, 0.9619], ["Zr", 0.5922, 0.0329, 0.8065], ["O", 0.9075, 0.4929, 0.8162], ["N", 0.6755, 0.9228, 0.7795], ["O", 0.8132, 0.1453, 0.6374], ["O", 0.1705, 0.8536, 0.9653], ["O", 0.9406, 0.2981, 0.7369], ["O", 0.1167, 0.8413, 0.7593], ["O", 0.0442, 0.7941, 0.9115], ["O", 0.8114, 0.8311, 0.8576], ["Zr", 0.7027, 0.3683, 0.7868], ["O", 0.6541, 0.9896, 0.6835], ["O", 0.4983, 0.49, 0.9655], ["N", 0.6438, 0.5064, 0.714], ["O", 0.8322, 0.6496, 0.6354], ["O", 0.1619, 0.847, 0.6358], ["B", 0.7883, 0.3811, 0.8925], ["O", 0.6142, 0.432, 0.8198], ["Zr", 0.6743, 0.5425, 0.9339], ["Zr", 0.8887, 0.1446, 0.768], ["B", 0.2379, 0.5274, 0.8029], ["O", 0.4037, 0.7704, 0.7248], ["O", 0.4865, 0.9975, 0.6383], ["Zr", 0.3317, 0.3248, 0.9392], ["O", 0.1541, 0.1616, 0.9178], ["O", 0.8071, 0.8239, 0.689], ["O", 0.1781, 0.3414, 0.6381], ["O", 0.0338, 0.512, 0.9649], ["O", 0.4027, 0.9094, 0.7728], ["O", 0.5982, 0.6638, 0.7494], ["O", 0.2999, 0.2814, 0.7011], ["B", 0.8242, 0.9267, 0.9492], ["Zr", 0.8456, 0.9992, 0.6664], ["N", 0.0843, 0.6286, 0.7221], ["Zr", 0.843, 0.4694, 0.7193], ["Zr", 0.4292, 0.386, 0.8029], ["N", 0.2181, 0.6123, 0.7811], ["O", 0.7411, 0.0747, 0.8415], ["N", 0.1722, 0.7295, 0.8624]]}, "structure_after_r2scan": {"lattice_angstrom": [[9.228, 5.328, 0.0], [-9.228, 5.328, 0.0], [0.0, 0.0, 45.561]], "sites_fractional": [["Si", 0.9955, 0.5036, 0.6016], ["Si", 0.1654, 0.8343, 0.6006], ["Si", 0.9976, 0.9987, 0.6012], ["Si", 0.1662, 0.3329, 0.6022], ["Si", 0.3325, 0.6647, 0.6017], ["Si", 0.3312, 0.1675, 0.601], ["Si", 0.4989, 0.4961, 0.6028], ["Si", 0.6636, 0.8312, 0.6017], ["Si", 0.4962, 0.9981, 0.6011], ["Si", 0.6649, 0.3299, 0.6007], ["Si", 0.8316, 0.664, 0.599], ["Si", 0.8294, 0.1621, 0.6014], ["C", 0.1656, 0.6658, 0.5882], ["C", 0.3322, 0.0008, 0.5872], ["C", 0.1639, 0.1661, 0.5877], ["C", 0.3334, 0.4984, 0.5883], ["C", 0.4982, 0.8322, 0.5878], ["C", 0.4993, 0.3327, 0.5878], ["C", 0.6639, 0.6645, 0.5884], ["C", 0.8307, 0.9973, 0.5874], ["C", 0.6644, 0.1635, 0.5874], ["C", 0.83, 0.4975, 0.5863], ["C", 0.9977, 0.8321, 0.5872], ["C", 0.9978, 0.3343, 0.5897], ["Si", 0.1665, 0.6663, 0.5465], ["Si", 0.3334, 0.0003, 0.5461], ["Si", 0.1661, 0.1666, 0.5464], ["Si", 0.3336, 0.4995, 0.5466], ["Si", 0.4998, 0.8333, 0.5464], ["Si", 0.4998, 0.3334, 0.5464], ["Si", 0.6656, 0.666, 0.5464], ["Si", 0.8325, 0.9993, 0.5462], ["Si", 0.666, 0.1657, 0.5462], ["Si", 0.8327, 0.4991, 0.5456], ["Si", 0.9997, 0.8334, 0.546], ["Si", 0.9997, 0.3337, 0.547], ["C", 0.1667, 0.5, 0.5325], ["C", 0.3333, 0.8333, 0.5325], ["C", 0.1667, 1.0, 0.5325], ["C", 0.3333, 0.3333, 0.5325], ["C", 0.5, 0.6667, 0.5325], ["C", 0.5, 0.1667, 0.5325], ["C", 0.6667, 0.5, 0.5325], ["C", 0.8333, 0.8333, 0.5325], ["C", 0.6667, 1.0, 0.5325], ["C", 0.8333, 0.3333, 0.5325], ["C", 0.0, 0.6667, 0.5325], ["C", 0.0, 0.1667, 0.5325], ["Si", 0.1667, 0.5, 0.491], ["Si", 0.3333, 0.8333, 0.491], ["Si", 0.1667, 1.0, 0.491], ["Si", 0.3333, 0.3333, 0.491], ["Si", 0.5, 0.6667, 0.491], ["Si", 0.5, 0.1667, 0.491], ["Si", 0.6667, 0.5, 0.491], ["Si", 0.8333, 0.8333, 0.491], ["Si", 0.6667, 1.0, 0.491], ["Si", 0.8333, 0.3333, 0.491], ["Si", 0.0, 0.6667, 0.491], ["Si", 0.0, 0.1667, 0.491], ["C", 0.1667, 0.6667, 0.4771], ["C", 0.3333, 0.0, 0.4771], ["C", 0.1667, 0.1667, 0.4771], ["C", 0.3333, 0.5, 0.4771], ["C", 0.5, 0.8333, 0.4771], ["C", 0.5, 0.3333, 0.4771], ["C", 0.6667, 0.6667, 0.4771], ["C", 0.8333, 0.0, 0.4771], ["C", 0.6667, 0.1667, 0.4771], ["C", 0.8333, 0.5, 0.4771], ["C", 0.0, 0.8333, 0.4771], ["C", 0.0, 0.3333, 0.4771], ["Si", 0.1667, 0.6667, 0.4357], ["Si", 0.3333, 0.0, 0.4357], ["Si", 0.1667, 0.1667, 0.4357], ["Si", 0.3333, 0.5, 0.4357], ["Si", 0.5, 0.8333, 0.4357], ["Si", 0.5, 0.3333, 0.4357], ["Si", 0.6667, 0.6667, 0.4357], ["Si", 0.8333, 0.0, 0.4357], ["Si", 0.6667, 0.1667, 0.4357], ["Si", 0.8333, 0.5, 0.4357], ["Si", 0.0, 0.8333, 0.4357], ["Si", 0.0, 0.3333, 0.4357], ["C", 1.0, 0.5, 0.422], ["C", 0.1667, 0.8333, 0.422], ["C", 0.0, 0.0, 0.422], ["C", 0.1667, 0.3333, 0.422], ["C", 0.3333, 0.6667, 0.422], ["C", 0.3333, 0.1667, 0.422], ["C", 0.5, 0.5, 0.422], ["C", 0.6667, 0.8333, 0.422], ["C", 0.5, 1.0, 0.422], ["C", 0.6667, 0.3333, 0.422], ["C", 0.8333, 0.6667, 0.422], ["C", 0.8333, 0.1667, 0.422], ["Si", 1.0, 0.5, 0.3804], ["Si", 0.1667, 0.8333, 0.3804], ["Si", 0.0, 0.0, 0.3804], ["Si", 0.1667, 0.3333, 0.3804], ["Si", 0.3333, 0.6667, 0.3804], ["Si", 0.3333, 0.1667, 0.3804], ["Si", 0.5, 0.5, 0.3804], ["Si", 0.6667, 0.8333, 0.3804], ["Si", 0.5, 1.0, 0.3804], ["Si", 0.6667, 0.3333, 0.3804], ["Si", 0.8333, 0.6667, 0.3804], ["Si", 0.8333, 0.1667, 0.3804], ["C", 0.1667, 0.6667, 0.3666], ["C", 0.3333, 0.0, 0.3666], ["C", 0.1667, 0.1667, 0.3666], ["C", 0.3333, 0.5, 0.3666], ["C", 0.5, 0.8333, 0.3666], ["C", 0.5, 0.3333, 0.3666], ["C", 0.6667, 0.6667, 0.3666], ["C", 0.8333, 0.0, 0.3666], ["C", 0.6667, 0.1667, 0.3666], ["C", 0.8333, 0.5, 0.3666], ["C", 0.0, 0.8333, 0.3666], ["C", 0.0, 0.3333, 0.3666], ["H", 0.1667, 0.6667, 0.3431], ["H", 0.3333, 0.0, 0.3431], ["H", 0.1667, 0.1667, 0.3431], ["H", 0.3333, 0.5, 0.3431], ["H", 0.5, 0.8333, 0.3431], ["H", 0.5, 0.3333, 0.3431], ["H", 0.6667, 0.6667, 0.3431], ["H", 0.8333, 0.0, 0.3431], ["H", 0.6667, 0.1667, 0.3431], ["H", 0.8333, 0.5, 0.3431], ["H", 0.0, 0.8333, 0.3431], ["H", 0.0, 0.3333, 0.3431], ["Si", 0.0071, 0.5038, 0.0009], ["Si", 0.1692, 0.8363, 0.001], ["Si", 0.9942, 0.9959, 0.001], ["Si", 0.1653, 0.3373, 0.9995], ["Si", 0.3391, 0.669, 0.001], ["Si", 0.3355, 0.1654, 0.9997], ["Si", 0.5003, 0.4987, 0.0019], ["Si", 0.6686, 0.8348, 0.0001], ["Si", 0.5028, 0.0013, 0.9992], ["Si", 0.6683, 0.336, 0.9997], ["Si", 0.8327, 0.6662, 0.0003], ["Si", 0.8373, 0.1688, 0.9982], ["C", 0.1712, 0.6702, 0.0141], ["C", 0.3368, 0.0014, 0.014], ["C", 0.1654, 0.1665, 0.0119], ["C", 0.3334, 0.4991, 0.0144], ["C", 0.5035, 0.8367, 0.0139], ["C", 0.501, 0.3324, 0.0144], ["C", 0.6667, 0.6667, 0.0142], ["C", 0.8336, 0.0022, 0.0142], ["C", 0.6701, 0.169, 0.0123], ["C", 0.8371, 0.5012, 0.013], ["C", 0.9994, 0.8329, 0.014], ["C", 0.0001, 0.3342, 0.014], ["Si", 0.1677, 0.6675, 0.0554], ["Si", 0.3345, 0.0005, 0.0552], ["Si", 0.1662, 0.1667, 0.0547], ["Si", 0.3329, 0.4995, 0.0555], ["Si", 0.5008, 0.8343, 0.0552], ["Si", 0.5, 0.3325, 0.0554], ["Si", 0.6665, 0.6668, 0.0554], ["Si", 0.8331, 0.0006, 0.0553], ["Si", 0.6675, 0.167, 0.0545], ["Si", 0.8339, 0.4999, 0.055], ["Si", 0.9994, 0.833, 0.0554], ["Si", 0.9997, 0.3329, 0.0552], ["C", 0.1667, 0.5, 0.069], ["C", 0.3333, 0.8333, 0.069], ["C", 0.1667, 1.0, 0.069], ["C", 0.3333, 0.3333, 0.069], ["C", 0.5, 0.6667, 0.069], ["C", 0.5, 0.1667, 0.069], ["C", 0.6667, 0.5, 0.069], ["C", 0.8333, 0.8333, 0.069], ["C", 0.6667, 1.0, 0.069], ["C", 0.8333, 0.3333, 0.069], ["C", 0.0, 0.6667, 0.069], ["C", 0.0, 0.1667, 0.069], ["Si", 0.1667, 0.5, 0.1105], ["Si", 0.3333, 0.8333, 0.1105], ["Si", 0.1667, 1.0, 0.1105], ["Si", 0.3333, 0.3333, 0.1105], ["Si", 0.5, 0.6667, 0.1105], ["Si", 0.5, 0.1667, 0.1105], ["Si", 0.6667, 0.5, 0.1105], ["Si", 0.8333, 0.8333, 0.1105], ["Si", 0.6667, 1.0, 0.1105], ["Si", 0.8333, 0.3333, 0.1105], ["Si", 0.0, 0.6667, 0.1105], ["Si", 0.0, 0.1667, 0.1105], ["C", 0.1667, 0.6667, 0.1244], ["C", 0.3333, 0.0, 0.1244], ["C", 0.1667, 0.1667, 0.1244], ["C", 0.3333, 0.5, 0.1244], ["C", 0.5, 0.8333, 0.1244], ["C", 0.5, 0.3333, 0.1244], ["C", 0.6667, 0.6667, 0.1244], ["C", 0.8333, 0.0, 0.1244], ["C", 0.6667, 0.1667, 0.1244], ["C", 0.8333, 0.5, 0.1244], ["C", 0.0, 0.8333, 0.1244], ["C", 0.0, 0.3333, 0.1244], ["Si", 0.1667, 0.6667, 0.1658], ["Si", 0.3333, 0.0, 0.1658], ["Si", 0.1667, 0.1667, 0.1658], ["Si", 0.3333, 0.5, 0.1658], ["Si", 0.5, 0.8333, 0.1658], ["Si", 0.5, 0.3333, 0.1658], ["Si", 0.6667, 0.6667, 0.1658], ["Si", 0.8333, 0.0, 0.1658], ["Si", 0.6667, 0.1667, 0.1658], ["Si", 0.8333, 0.5, 0.1658], ["Si", 0.0, 0.8333, 0.1658], ["Si", 0.0, 0.3333, 0.1658], ["C", 1.0, 0.5, 0.1795], ["C", 0.1667, 0.8333, 0.1795], ["C", 0.0, 0.0, 0.1795], ["C", 0.1667, 0.3333, 0.1795], ["C", 0.3333, 0.6667, 0.1795], ["C", 0.3333, 0.1667, 0.1795], ["C", 0.5, 0.5, 0.1795], ["C", 0.6667, 0.8333, 0.1795], ["C", 0.5, 1.0, 0.1795], ["C", 0.6667, 0.3333, 0.1795], ["C", 0.8333, 0.6667, 0.1795], ["C", 0.8333, 0.1667, 0.1795], ["Si", 1.0, 0.5, 0.2211], ["Si", 0.1667, 0.8333, 0.2211], ["Si", 0.0, 0.0, 0.2211], ["Si", 0.1667, 0.3333, 0.2211], ["Si", 0.3333, 0.6667, 0.2211], ["Si", 0.3333, 0.1667, 0.2211], ["Si", 0.5, 0.5, 0.2211], ["Si", 0.6667, 0.8333, 0.2211], ["Si", 0.5, 1.0, 0.2211], ["Si", 0.6667, 0.3333, 0.2211], ["Si", 0.8333, 0.6667, 0.2211], ["Si", 0.8333, 0.1667, 0.2211], ["C", 0.1667, 0.6667, 0.2349], ["C", 0.3333, 0.0, 0.2349], ["C", 0.1667, 0.1667, 0.2349], ["C", 0.3333, 0.5, 0.2349], ["C", 0.5, 0.8333, 0.2349], ["C", 0.5, 0.3333, 0.2349], ["C", 0.6667, 0.6667, 0.2349], ["C", 0.8333, 0.0, 0.2349], ["C", 0.6667, 0.1667, 0.2349], ["C", 0.8333, 0.5, 0.2349], ["C", 0.0, 0.8333, 0.2349], ["C", 0.0, 0.3333, 0.2349], ["H", 0.1667, 0.6667, 0.2584], ["H", 0.3333, 0.0, 0.2584], ["H", 0.1667, 0.1667, 0.2584], ["H", 0.3333, 0.5, 0.2584], ["H", 0.5, 0.8333, 0.2584], ["H", 0.5, 0.3333, 0.2584], ["H", 0.6667, 0.6667, 0.2584], ["H", 0.8333, 0.0, 0.2584], ["H", 0.6667, 0.1667, 0.2584], ["H", 0.8333, 0.5, 0.2584], ["H", 0.0, 0.8333, 0.2584], ["H", 0.0, 0.3333, 0.2584], ["O", 0.7002, 0.2364, 0.9057], ["O", 0.5092, 0.1547, 0.7952], ["O", 0.4533, 0.9787, 0.8439], ["Zr", 0.9253, 0.2689, 0.8381], ["B", 0.846, 0.7322, 0.8401], ["Zr", 0.1586, 0.9673, 0.9337], ["O", 0.1911, 0.4755, 0.6936], ["N", 0.2977, 0.0716, 0.7456], ["Zr", 0.1337, 0.094, 0.7278], ["O", 0.9765, 0.5256, 0.6375], ["N", 0.1293, 0.8186, 0.8173], ["O", 0.8205, 0.728, 0.8104], ["B", 0.1276, 0.1644, 0.7969], ["B", 0.8891, 0.5134, 0.8469], ["N", 0.8752, 0.4043, 0.8678], ["O", 0.3585, 0.6688, 0.9659], ["N", 0.8422, 0.2943, 0.6932], ["Zr", 0.3708, 0.8825, 0.8807], ["O", 0.3495, 0.0213, 0.91], ["N", 0.3362, 0.164, 0.9615], ["O", 0.8443, 0.9626, 0.9209], ["O", 0.8175, 0.4948, 0.9106], ["O", 0.491, 0.1548, 0.6877], ["N", 0.6833, 0.8455, 0.9624], ["Zr", 0.4764, 0.7993, 0.6688], ["O", 0.4836, 0.6213, 0.6848], ["O", 0.0635, 0.4224, 0.9199], ["B", 0.0962, 0.4412, 0.9499], ["B", 0.127, 0.5375, 0.7045], ["B", 0.9136, 0.2331, 0.7093], ["O", 0.6738, 0.3247, 0.6363], ["O", 0.9875, 0.9973, 0.6369], ["O", 0.8391, 0.5476, 0.6782], ["Zr", 0.4926, 0.7508, 0.9321], ["N", 0.1601, 0.3564, 0.9607], ["O", 0.8552, 0.172, 0.9621], ["Zr", 0.7681, 0.9536, 0.8769], ["Zr", 0.6768, 0.6174, 0.6748], ["B", 0.8882, 0.5677, 0.6501], ["N", 0.248, 0.1592, 0.8083], ["O", 0.6603, 0.3426, 0.9634], ["O", 0.9652, 0.9757, 0.9637], ["Zr", 0.4216, 0.7154, 0.7695], ["Zr", 0.4788, 0.2469, 0.7272], ["B", 0.0864, 0.748, 0.8445], ["N", 0.9243, 0.662, 0.8531], ["O", 0.1255, 0.2045, 0.7673], ["O", 0.935, 0.1694, 0.8816], ["O", 0.8193, 0.6584, 0.9645], ["O", 0.2932, 0.7135, 0.9124], ["N", 0.7937, 0.2156, 0.7984], ["O", 0.5017, 0.4904, 0.6397], ["O", 0.9281, 0.9554, 0.7507], ["Zr", 0.3181, 0.4141, 0.6703], ["Zr", 0.6719, 0.1793, 0.6655], ["O", 0.9672, 0.1446, 0.698], ["O", 0.8574, 0.5328, 0.7633], ["Zr", 0.9835, 0.1944, 0.9258], ["O", 0.6596, 0.8263, 0.6382], ["N", 0.5109, 0.3967, 0.7631], ["O", 0.5059, 0.3411, 0.9168], ["O", 0.9971, 0.1304, 0.8109], ["Zr", 0.5324, 0.1697, 0.9348], ["Zr", 0.0629, 0.6212, 0.9007], ["O", 0.5639, 0.6254, 0.9161], ["Zr", 0.2257, 0.828, 0.7231], ["Zr", 0.2918, 0.004, 0.6632], ["Zr", 0.7711, 0.7919, 0.7728], ["B", 0.576, 0.5152, 0.7427], ["O", 0.3288, 0.1697, 0.6369], ["O", 0.1338, 0.4105, 0.8272], ["O", 0.3762, 0.5271, 0.806], ["O", 0.3304, 0.8518, 0.6833], ["O", 0.3428, 0.666, 0.6373], ["Zr", 0.2841, 0.9931, 0.7918], ["Zr", 0.0514, 0.6447, 0.788], ["O", 0.5676, 0.891, 0.8953], ["O", 0.1464, 0.9481, 0.6973], ["O", 0.6685, 0.2744, 0.7428], ["O", 0.5095, 0.0105, 0.9629], ["Zr", 0.5927, 0.0242, 0.81], ["O", 0.9033, 0.4754, 0.8183], ["N", 0.6826, 0.9115, 0.7828], ["O", 0.8156, 0.1428, 0.6373], ["O", 0.1675, 0.8494, 0.9658], ["O", 0.931, 0.2613, 0.7389], ["O", 0.1266, 0.8152, 0.7615], ["O", 0.0436, 0.79, 0.9124], ["O", 0.8053, 0.8087, 0.8582], ["Zr", 0.7048, 0.353, 0.7879], ["O", 0.6551, 0.9843, 0.6825], ["O", 0.4957, 0.4851, 0.9657], ["N", 0.6338, 0.4938, 0.7151], ["O", 0.8293, 0.645, 0.6357], ["O", 0.1665, 0.8471, 0.6359], ["B", 0.7906, 0.3714, 0.8947], ["O", 0.6158, 0.4139, 0.8207], ["Zr", 0.6759, 0.5358, 0.9345], ["Zr", 0.8862, 0.1225, 0.772], ["B", 0.231, 0.5025, 0.8068], ["O", 0.3723, 0.7627, 0.7322], ["O", 0.4896, 0.9964, 0.6377], ["Zr", 0.3331, 0.3227, 0.9388], ["O", 0.1529, 0.1586, 0.9183], ["O", 0.8012, 0.8113, 0.6877], ["O", 0.179, 0.3367, 0.638], ["O", 0.0347, 0.5083, 0.9649], ["O", 0.4084, 0.8796, 0.7871], ["O", 0.5835, 0.6477, 0.751], ["O", 0.2956, 0.2672, 0.7025], ["B", 0.8219, 0.9199, 0.9501], ["Zr", 0.846, 0.9925, 0.6661], ["N", 0.0656, 0.6058, 0.7169], ["Zr", 0.8297, 0.4537, 0.7194], ["Zr", 0.428, 0.3648, 0.8045], ["N", 0.2052, 0.5816, 0.7847], ["O", 0.7376, 0.0512, 0.8437], ["N", 0.176, 0.7232, 0.8641]]}, "definitions": "The barrier for holes is the channel's valence edge less the insulator's, and that for electrons is the insulator's conduction edge less the channel's. By our own rule, the glass's valence edge passes over one filled level for every 20 anions, which in oxides usually puts it 0.2 to 0.7 eV under the highest, and with nitrogen can put it further. Its conduction edge passes over up to as many empty levels that are spread over fewer than ten atoms.", "run_times": ["r²SCAN and HSE06 on the channel's crystal (8 atoms): 8 s on 16 vCPUs (Intel Xeon).", "melt, quench and vibrations of the glass with PET-MAD, 6 runs (107 atoms): 848 to 1,834 s each on 4 vCPUs (AMD EPYC, Intel Xeon).", "r²SCAN relaxation of the glass in the DFT code, 6 runs (107 atoms): 286 to 743 s each on 16 vCPUs (Intel Xeon).", "levels of the glass in the DFT code, once with HSE06 and twice with dielectric-dependent PBE0, 6 runs (107 atoms): 267 to 460 s each on 16 vCPUs (Intel Xeon).", "melt and quench of the insulator on the channel with PET-MAD, 10 runs (286 atoms): 586 to 2,228 s each on 16 vCPUs (AMD EPYC, Intel Xeon).", "r²SCAN relaxation of the stack in the DFT code, 10 runs (382 atoms): 258 to 573 s each on 16 vCPUs (Intel Xeon)."]}